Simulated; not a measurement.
{"formula": "Y3BiS6", "space_group": "P2_1/m", "property": "relaxed structure and formation energy", "method": {"name": "r²SCAN", "program": "dft", "known_error": "On compounds other than oxides and halides in our tests, it missed measured formation enthalpies by 0.06 eV per atom and volumes by 1.6% on average. Its competing phases and elements may have used one too. Put on one zero, their energies agreed within 0.13 meV per atom in nine of ten, but about one magnetic run in fifty ended in another state."}, "notes": ["A learned potential took the relaxation's first steps, and DFT finished it. No distortion of lower symmetry was looked for, except any that an order of spins or orbitals brings, so the crystal may be unstable against one.", "The values with spin–orbit coupling rest on a further run, with no atom moved. All the others leave it out. In our tests on four compounds of Pb, formation energies lay 0.12 eV per atom below measured enthalpies on average without the coupling, and 0.03 below with it.", "The hull is built from a list of measured and predicted phases of these elements, in the same method. Most of those were relaxed by a learned potential and then loosely by DFT, which in a few left the potential's cell as it was.", "In our tests the cohesive energies of 22 transition metals missed by 0.4 eV per atom on average, and a compound carries its elements' errors in proportion.", "Without spin–orbit coupling, which lowers free atoms of Tl, Pb, Bi and Po, the cohesive energy is too high.", "A label such as Y1 counts that element's sites, in the structure's order.", "The formation energy is relative to hcp Y (ferromagnetic in r²SCAN, unlike the real metal; the moments lower that metal by about 40 meV per Y atom), rhombohedral Bi and orthorhombic S₈.", "Our list of phases has no other structure of this formula, so none was compared.", "Without spin–orbit coupling, the gap in r²SCAN of a compound of Pb, Bi or Po can be far wider than the real one, as it is in PbTe and Bi₂Te₃.", "With spin–orbit coupling a gap in r²SCAN is usually too narrow, so it needn't be nearer the real one than the gap without."], "structure": {"cell": {"a": 11.159, "b": 4.013, "c": 11.349, "beta": 108.99}, "sites": [["Y", "2e", 0.0684, 0.25, 0.1665], ["Y", "2e", 0.3387, 0.25, 0.9179], ["Y", "2e", 0.8288, 0.25, 0.5026], ["Bi", "2e", 0.472, 0.25, 0.3146], ["S", "2e", 0.0188, 0.25, 0.3855], ["S", "2e", 0.1027, 0.25, 0.9366], ["S", "2e", 0.3868, 0.25, 0.5341], ["S", "2e", 0.581, 0.25, 0.9098], ["S", "2e", 0.6949, 0.25, 0.2535], ["S", "2e", 0.7668, 0.25, 0.7218]], "relaxed_in": "r²SCAN", "before_relaxation": {"source": "a calculated one from the Alexandria database", "space_group": "P2_1/m", "cell": {"a": 11.19, "b": 4.024, "c": 11.381, "beta": 108.98}, "sites": [["Y", "2e", 0.0683, 0.25, 0.1662], ["Y", "2e", 0.3393, 0.25, 0.9177], ["Y", "2e", 0.8283, 0.25, 0.5024], ["Bi", "2e", 0.4703, 0.25, 0.3144], ["S", "2e", 0.0191, 0.25, 0.3857], ["S", "2e", 0.1025, 0.25, 0.9363], ["S", "2e", 0.3862, 0.25, 0.533], ["S", "2e", 0.5815, 0.25, 0.9096], ["S", "2e", 0.6951, 0.25, 0.2536], ["S", "2e", 0.7659, 0.25, 0.7217]]}}, "values": {"formation_energy_eV_per_atom": -1.889, "energy_above_hull_meV_per_atom": 24, "cohesive_energy_eV_per_atom": 5.13, "band_gap_eV": 2.2, "gap_is_direct": true, "least_direct_gap_eV": 2.2, "density_g_per_cm3": 4.62, "volume_Å3_per_atom": 24.03, "magnetic_order": "none", "formation_energy_with_spin_orbit_eV_per_atom": -1.854, "band_gap_with_spin_orbit_eV": 1.63, "least_direct_gap_with_spin_orbit_eV": 1.67, "dimensions_of_bonding": 3, "is_polar": false, "nearest_neighbours_Å": {"Y–S": 2.67, "Bi–S": 2.77}, "neighbours": {"Y1 and Y2": "6 S at 2.71 to 2.76 Å [YS₆ octahedron, angles 83 to 99°]", "Y3": "7 S at 2.67 to 3.06 Å", "Bi": "8 S at 2.77 to 3.25 Å", "S1 and S2": "4 Y at 2.67 to 2.85 Å", "S3": "3 Bi (2 at 2.77 and 1 at 2.94 Å) and 2 Y at 3.06 Å", "S4 and S6": "3 Y at 2.73 to 2.79 Å and 2 Bi at 3.14 to 3.25 Å", "S5": "3 Y at 2.73 Å and 1 Bi at 2.79 Å"}, "shortest_distances_of_other_pairs_Å": {"Y–Bi": 3.86}, "lowest_mixture_of_other_formulas": [{"formula": "Y2S3", "space_group": "Ia-3", "share_of_atoms": 0.75, "formation_energy_eV_per_atom": -2.408, "structure_is_by_analogy": true}, {"formula": "Bi2S3", "space_group": "Pnma", "share_of_atoms": 0.25, "formation_energy_eV_per_atom": -0.427, "structure_is_from": "the Materials Project"}], "energy_above_that_mixture_meV_per_atom": 24}, "notes_on_the_results": {"notes": ["Through its 6 S, Y1 shares edges with 6 Y and 1 Bi, and corners with 4 Y (Y–S–Y 121 to 146°) and 2 Bi. Through its 6 S, Y2 shares edges with 4 Y and 3 Bi, and corners with 5 Y (Y–S–Y 121 to 130°) and 2 Bi. Through its 7 S, Y3 shares a face with 1 Bi, edges with 6 Y and 2 Bi, and corners with 3 Y and 2 Bi. Through its 8 S, Bi shares faces with 1 Y and 2 Bi, edges with 6 Y and 2 Bi, and corners with 6 Y.", "The Y₂S₃ in the mixture lies 9 meV per atom below a measured form, which is in space group P2_1/m (COD 4030479).", "The relaxed crystal is itself among the listed phases, one from Alexandria.", "No moments survive from a start with parallel spins.", "The band gap is direct, at a point near k = (0.27, 0, −0.05). Here k is in the reciprocal axes of the conventional cell."]}, "run_times": {"relaxation_and_ground_state": ["The learned potential PET-MAD, first guess at the structure, which DFT may not use (20 atoms): 11 s on 4 vCPUs (Intel Xeon).", "r²SCAN single point, 2 runs (20 atoms): 7 s (16 k-points) and 29 s (20 k-points, spin-polarised) on 4 vCPUs (AMD EPYC).", "r²SCAN single point (20 atoms, 84 k-points): 8 s on 16 vCPUs (AMD EPYC).", "r²SCAN relaxation (20 atoms, 20 k-points, 6 steps): 11 s on 16 vCPUs (AMD EPYC).", "r²SCAN single point with band energies, 3 runs (20 atoms, 20 k-points): from 12 s (bands at 58 k-points) to 15 s (bands at 44 k-points) on 16 vCPUs (AMD EPYC), summing to 39 s.", "r²SCAN+SOC single point with band energies, 2 runs (20 atoms, 16 k-points): 21 s (bands at 14 k-points) and 22 s (with a search for the band edges over many further k-points) on 16 vCPUs (AMD EPYC).", "Together these used 30 vCPU-minutes."]}}